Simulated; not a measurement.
{"formula": "CsRbGeCl4", "space_group": "I4mm", "property": "orbital make-up of the electronic states", "method": {"name": "r²SCAN+rVV10, with Löwdin's projections of the states", "program": "our DFT code", "known_error": "In our tests on 61 crystals, our DFT code and VASP agreed within 0.05 eV on a centre and 1 point on a share nine times in ten, but another choice of orbitals often changes a share by 10 to 60% of itself, and typically moves a centre by 0.1 eV, or by 0.3 for an early metal's d and 0.7 for a metal's p."}, "notes": ["Our DFT code projects the states on free atoms' orbitals, made orthogonal by Löwdin's method, and our own script averages over energy, so counts and shares are approximate.", "A shell's centre is the mean energy of the middle 80% of its filled states, over all its element's atoms, and its marks are the means around their 10% and 90% points. Its count includes its share of the bonds, so a formally empty shell has one too.", "Energies are from the valence-band top, and states are counted down to −17 eV. A shell may have gaps between its marks, so its centre is a mean and needn't be a level. Weight in a distant band can pull a mark far out, and the centre too.", "The shares of the highest filled and the lowest empty state are means over any states that are degenerate with them. Those within 0.3 eV can differ, since a flatter band nearby can outweigh that state.", "The rest of the states lies in shells that aren't named, such as most elements' outer s, or in no orbital, as between the atoms. Most metals' empty p shells aren't projected on, so their neighbours' counts and shares take in part of that weight.", "The empty d shell of Cs isn't projected on, so the other atoms' shares take in part of that weight.", "These states are calculated without spin–orbit coupling, which would split Cs 5p and Rb 4p.", "The remaining notes are on the crystal's structure and ground state.", "The gap of a halide in r²SCAN+rVV10 is typically 25 to 35% too narrow, by our tests."], "structure": {"cell": {"a": 5.189, "c": 16.702}, "sites": [["Cs", "2a", 0, 0, 0], ["Rb", "2a", 0, 0, 0.2825], ["Ge", "2a", 0, 0, 0.6456], ["Cl", "2a", 0, 0, 0.4762], ["Cl", "2a", 0, 0, 0.797], ["Cl", "4b", 0, 0.5, 0.1483]], "relaxed_in": "r²SCAN+rVV10", "starting_structure": "a calculated one from the Alexandria database"}, "values": {"filled_shells": {"Cs 5p": {"electrons_per_atom": 6.0, "centre_eV": -8.2, "lower_mark_eV": -8.3, "upper_mark_eV": -8.0}, "Rb 4p": {"electrons_per_atom": 6.0, "centre_eV": -10.98, "lower_mark_eV": -11.0, "upper_mark_eV": -10.9}, "Ge 4s": {"electrons_per_atom": 1.9, "centre_eV": -6.68, "lower_mark_eV": -11.1, "upper_mark_eV": -1.1}, "Ge 4p": {"electrons_per_atom": 1.6, "centre_eV": null, "lower_mark_eV": null, "upper_mark_eV": -2.9}, "Cl 3p": {"electrons_per_atom": 5.6, "centre_eV": -3.34, "lower_mark_eV": -5.3, "upper_mark_eV": -2.4}}, "shares_within_0.3_eV_of_the_valence_band_top_percent": {"Cl 3p": 55, "Ge 4s": 36, "Ge 4p": 7, "the rest": 3}, "shares_within_0.3_eV_of_the_conduction_band_bottom_percent": {"Ge 4p": 77, "Cl 3p": 6, "Ge 4s": 1, "the rest": 17}, "shares_of_the_highest_filled_state_percent": {"Cl 3p": 58, "Ge 4s": 38, "Ge 4p": 2, "the rest": 2}, "shares_of_the_lowest_empty_state_percent": {"Ge 4p": 79, "Cl 3p": 3, "the rest": 18}}, "ground_state": {"method": "r²SCAN+rVV10", "program": "our DFT code", "energy_above_hull_meV_per_atom": 32, "magnetic_order": "none"}, "notes_on_the_results": {"notes": ["Part of Ge 4p lies far down, among the s bands, which pull its lower mark down to −16.0 eV, and can pull its centre too, which comes out at −6.49 eV, so neither is given as a value.", "The highest energy at which Cs 5p holds most of the states is −8.02 eV, with no empty range between that and the next filled states. The highest energy at which Rb 4p holds most of the states is −10.92 eV, and the next band begins 1.35 eV above that."]}, "run_times": {"this_property": ["Our DFT code, r²SCAN+rVV10 single point with density of states (7 atoms, 5×5×5 k-mesh, 11×11×11 k-mesh for the density of states): 14 s on 16 vCPUs (Intel Xeon)."]}}